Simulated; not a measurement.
{"formula": "Ga4Sb3As", "space_group": "I-42m", "property": "point defect", "of": {"defect": "C on Sb's site", "site": ["Sb", "4d", 0, 0.5, 0.25]}, "method": {"name": "r²SCAN+rVV10 supercell at one k-point, searched from several starting structures in PBEsol, corrected for its size, and set against HSE06's band edges", "program": "VASP 6.6.1, with our DFT code for the band edges and the permittivity, and pydefect 0.10.1 for the correction", "known_error": "Twenty-four acceptors' levels were 0.26 eV from measured ones on average, and mostly too deep; formation energies were 0.5 eV off for Schottky and Frenkel pairs, nearly all in halides, and a like calculation of neutral oxygen vacancies was 0.8 eV off."}, "notes": ["Only the nearest neighbours are listed, so longer bonds may be left out.", "The remaining notes are on the crystal's structure and ground state.", "Without spin–orbit coupling, a narrow gap in r²SCAN+rVV10 of a compound of Sb, Te, Hg or Tl can be too wide as well as too narrow.", "With spin–orbit coupling a gap in r²SCAN+rVV10 is usually too narrow, so it needn't be nearer the real one than the gap without."], "values": {"host_band_gap_eV": 0.87, "stable_charges": [0, -1], "transition_levels": [{"charges": "0/-1", "above_valence_band_eV": 0.02, "below_conduction_band_eV": 0.85, "kind": "shallow acceptor"}], "formation_energy_with_fermi_level_at_valence_band_top_eV": {"0": 2.22, "-1": 2.24}, "formation_energy_with_fermi_level_in_mid_gap_eV": 1.81, "growth_for_these_energies": {"favours_the_defect": "most", "chemical_potentials_from_elements_at_0_K_eV": {"C": 0.0, "Sb": -0.41}, "in_equilibrium_with": ["the phases into which the crystal would decompose, in its place", "elemental C", "elemental Ga", "solid GaAs from the Materials Project"]}}, "structure": {"cell": {"a": 5.991, "c": 11.97}, "sites": [["Ga", "8i", 0.2371, 0.2371, 0.3794], ["Sb", "2a", 0, 0, 0], ["Sb", "4d", 0, 0.5, 0.25], ["As", "2b", 0, 0, 0.5]], "relaxed_in": "r²SCAN+rVV10", "starting_structure": "a calculated one from the Open Quantum Materials Database"}, "ground_state": {"method": "r²SCAN+rVV10", "program": "our DFT code", "energy_above_hull_meV_per_atom": 15, "magnetic_order": "none"}, "notes_on_the_results": {"notes": ["Charges from +1 to −1 were calculated, in a supercell of 48 atoms whose images lie 11.2 Å apart. There, at one mean-value k-point, away from Γ, VASP relaxed seven defect structures with PBEsol, and then, with r²SCAN+rVV10, the best at each charge that the defect held. A relaxation stops, often at its first step in the second functional, once it is predicted to gain under 4 meV more in the first or 8 meV in the second, and that gain is counted. One that runs out of steps may have up to 50 meV left. The size correction (after Kumagai and Oba) uses a static permittivity of 14.6, from our DFT code's perturbation theory with r²SCAN. That functional gives this crystal a direct gap of only 0.52 eV, so the permittivity is a rough one, from a coarse k-mesh that avoids the points of high symmetry. Of two sites it is on the one that is lowest at a charge of −1, by 0.39 eV in PBEsol. Its other charges were started only there, and on another site its levels may differ.", "Aligned by the mean electrostatic potential, HSE06's valence-band top lies 0.14 eV below r²SCAN+rVV10's, and its conduction-band bottom 0.23 eV above r²SCAN+rVV10's, whose gap is 0.50 eV with the supercell's settings. These values leave out spin–orbit coupling, which narrows the ground state's gap by 0.19 eV. Unless it is said below, a deep level stays put while those edges move, so its depth changes by that edge's shift.", "The level (0/−1) is shallow: no deeper state of its hole was found by a search that began in PBEsol, and a hydrogen-like model with a calculated band mass of 0.32 free-electron masses binds it by roughly 0.021 eV.", "At a charge of −1, it has 4 Ga at 2.07 Å, where Sb had 4 Ga at 2.63 Å.", "These energies put the crystal 15 meV per atom above its competing phases of other formulas, which is within the functional's error, so it is taken as level with them, which narrows the chemical potentials' range or fixes them."]}, "run_times": {"this_property": ["Our DFT code, r²SCAN single point, 2 runs (8 atoms): 8 s (75 k-points) and 8 s (200 k-points) on 4 vCPUs (Intel Xeon 6975P-C).", "Our DFT code, r²SCAN single point with band energies, 3 runs (8 atoms): from 7 s (147 k-points, bands at 3 k-points) to 19 s (147 k-points, bands at 70 k-points) on 4 vCPUs, summing to 34 s.", "Our DFT code, HSE06 single point with band energies (8 atoms, 75 k-points, bands at 1 k-point): 43 s on 16 vCPUs (AMD EPYC).", "Our DFT code, r²SCAN DFPT permittivity and Born charges with their ground state (8 atoms, 75 k-points): 12 min on 4 vCPUs (AMD EPYC).", "Our DFT code, r²SCAN DFPT Γ-point phonons with their ground state (8 atoms, 75 k-points): 5.8 min on 16 vCPUs (AMD EPYC).", "pydefect, finite-size charge corrections, 6 runs: 2 s each on 4 vCPUs (AMD EPYC), summing to 12 s.", "Its runs, timed or not, include those on the perfect crystal, and any on an element, but not those behind its hull of competing phases."]}}